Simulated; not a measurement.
{"formula": "Ta3Ru4Sn", "space_group": "Pmmm", "property": "Mössbauer parameters", "of": {"nucleus": "119Sn"}, "method": {"name": "r²SCAN", "program": "dft", "known_error": "In our tests its isomer shifts missed 27 measured ones by 0.12 mm/s on average, and its splittings were typically a quarter off, and too large for tin(II)."}, "notes": ["The parameters are for atoms at rest. Velocities are for the γ ray of 23.87 keV. The splitting has the sign of eQVzz, for the excited level's tabulated quadrupole moment Q of −132 mb (Stone, IAEA, INDC(NDS)-0833, 2021).", "The isomer shift is against CaSnO₃ or SnO₂, from the density at the nucleus by a straight line that is fitted to the measured shifts of 27 sites. How well it ranks similar crystals hasn't been tested.", "Spin–orbit coupling is left out, which can move the gradients at and beside Ta and Sn. In our tests it moved some heavy elements' by next to nothing, and Bi's in Bi₂Se₃ by over half."], "structure": {"cell": {"a": 3.383, "b": 4.328, "c": 8.672}, "sites": [["Ta", "1a", 0, 0, 0], ["Ta", "2r", 0, 0.5, 0.2457], ["Ru", "1f", 0.5, 0.5, 0], ["Ru", "1h", 0.5, 0.5, 0.5], ["Ru", "2s", 0.5, 0, 0.2458], ["Sn", "1c", 0, 0, 0.5]], "relaxed_in": "r²SCAN", "starting_structure": "a calculated one from the Alexandria database"}, "values": {"sites": {"Sn": {"isomer_shift_mm_per_s": 1.29, "quadrupole_splitting_mm_per_s": -0.53, "Vzz_1e21_V_per_m2": 5.99, "asymmetry": 0.65, "Vzz_axis": "along a"}}}, "ground_state": {"method": "r²SCAN", "program": "dft", "energy_above_hull_meV_per_atom": 86, "magnetic_order": "none"}, "notes_on_the_results": {"notes": ["By Löwdin's projections, Sn's valence shell holds 1.25 s and 2.86 p electrons, of which the p orbital along the axis of Vzz holds 0.86 electrons, and the two across it 1.00 each on average. These counts move charge from anions to cations, so they compare only between sites with like neighbours, and to about 0.03 electron. In our tests an imbalance of under 0.2 electron followed the gradient poorly. In a few test crystals an s electron was worth about +3.6 mm/s of shift, and a p electron −0.4."]}, "run_times": {"this_property": ["r²SCAN single point with electric field gradients, 2 runs (8 atoms): 19 s (3,094 k-points) and 19 s (1,540 k-points) on 16 vCPUs (Intel Xeon).", "r²SCAN single point (8 atoms, 640 k-points): 51 s on 4 vCPUs (Intel Xeon).", "Together these used 14 vCPU-minutes."]}}